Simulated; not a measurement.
{"formula": "KInSe2", "space_group": "C2/c", "property": "relaxed structure and ground state", "method": {"name": "revPBE", "program": "dft", "in_general": "The crystal is relaxed with density functional theory in a plane-wave PAW code, using revPBE, a GGA functional, with spin. DFT starts from a learned potential's guess (PET-MAD or PET-OMat) where that lies near the starting structure, and from the starting structure too where the guess goes far. A few collinear magnetic orders are tried wherever a moment survives, and the relaxation keeps the starting symmetry unless such an order lowers it. All this is at 0 K, for perfectly ordered crystals, without zero-point energy, spin–orbit coupling, a Hubbard U or long-range dispersion forces."}, "values": {"volume_Å3_per_atom": 35.47, "density_g_per_cm3": 3.65, "formation_energy_eV_per_atom": -0.901, "band_gap_eV": 1.49, "least_direct_gap_eV": 1.49, "magnetic_order": "none"}, "structure": {"cell": {"a": 11.898, "b": 11.87, "c": 16.342, "beta": 100.37}, "sites": [["K", "8f", 0.0131, 0.1666, 0.3909], ["K", "8f", 0.1998, 0.4575, 0.1178], ["In", "8f", 0.1028, 0.1878, 0.6585], ["In", "8f", 0.1444, 0.4349, 0.8412], ["Se", "4e", 0, 0.4252, 0.25], ["Se", "4e", 0, 0.9459, 0.25], ["Se", "8f", 0.0322, 0.3251, 0.9418], ["Se", "8f", 0.1936, 0.0502, 0.5604], ["Se", "8f", 0.2394, 0.1915, 0.2473]], "relaxed_in": "revPBE", "starting_structure": "a measured one from the Crystallography Open Database", "before_relaxation": {"space_group": "C2/c", "cell": {"a": 11.414, "b": 11.41, "c": 15.586, "beta": 100.6}, "sites": [["K", "8f", 0.0329, 0.1867, 0.3866], ["K", "8f", 0.2174, 0.4385, 0.1175], ["In", "8f", 0.1005, 0.1884, 0.656], ["In", "8f", 0.1477, 0.4368, 0.8438], ["Se", "4e", 0, 0.425, 0.25], ["Se", "4e", 0, 0.9499, 0.25], ["Se", "8f", 0.0493, 0.3126, 0.9466], ["Se", "8f", 0.2007, 0.0619, 0.5547], ["Se", "8f", 0.2372, 0.1881, 0.2497]]}}, "measured": ["Measured at an unlisted temperature: a = 11.414 Å, b = 11.410 Å, c = 15.586 Å and β = 100.60° (Hua Hsueh Hsueh Pao 58, 1005, 2000; COD 1526917). The relaxed volume is 13.8% larger. In the measured cell, the relaxed fractional coordinates put the farthest atom 0.34 Å from its measured place."], "notes_on_the_results": {"notes": ["Relaxed KInSe₂: space group C2/c, 32 atoms in the primitive cell, 35.47 Å³ per atom, 3.65 g/cm³", "Neighbours: K1 has 7 Se at 3.43 to 3.89 Å. K2 has 7 Se at 3.51 to 3.83 Å. In1 and In2 have 4 Se at 2.63 to 2.66 Å [InSe₄ tetrahedron, angles 103 to 116°]. Se1, Se2 and Se5 have 2 In at 2.63 to 2.65 Å (102 to 106° apart) and 4 K at 3.43 to 3.89 Å. Se3 and Se4 have 2 In at 2.64 to 2.66 Å (104 to 106° apart) and 3 K at 3.44 to 3.78 Å.", "Formation energy: −0.901 eV per atom, from bcc K (space group Im-3m), tetragonal In (space group I4/mmm) and trigonal Se (space group P3_121).", "Magnetism: no moments survive from a start with parallel spins.", "Band gap (revPBE): 1.49 eV, direct, at Γ."]}, "run_times": {"this_calculation": ["The learned potential PET-MAD, first guess at the structure, which DFT may not use (32 atoms): 15 s on 4 vCPUs (AMD EPYC).", "revPBE single point (32 atoms, 12 k-points, spin-polarised): 12 s on 16 vCPUs (AMD EPYC).", "revPBE relaxation, 3 runs (32 atoms): from 12 s (12 k-points, 2 steps) to 17 s (12 k-points, 9 steps) on 16 vCPUs (AMD EPYC), summing to 45 s.", "revPBE single point with band energies, 2 runs (32 atoms, 12 k-points): 17 s (bands at 32 k-points) and 26 s (bands at 10 k-points) on 16 vCPUs (AMD EPYC).", "Together these used 28 vCPU-minutes."]}}